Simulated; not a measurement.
{"formula": "Cs4Pr6C2I13", "space_group": "I4_1/amd", "property": "magnetic ground state among collinear orders", "method": {"name": "r²SCAN+rVV10", "program": "our DFT code", "known_error": "On oxides and halides that come out as metals without a U in our tests, it told rightly whether a magnet has a net moment or is an antiferromagnet in 25 of 44, and gave moments to 32 of 38 that have no magnetic order. Its competing phases and elements may have used any of our builds. Put on one zero, their energies agreed within 0.13 meV per atom in nine of ten, but about one magnetic run in fifty ended in another state."}, "notes": ["The moments are spins alone, and a site's is that within a sphere whose radius is about 0.4 of its atom's shortest bond.", "A label such as Pr2 counts that element's sites, in the structure's order.", "Pr is calculated as trivalent, with its 4f electrons held in the core, so their moment and levels are left out. Its PAW file is pslibrary's, regenerated with an added f projector that was set by agreement with VASP.", "It has no run with spin–orbit coupling, since our DFT code can't add it with our PAW files that hold 4f electrons in the core, and we run VASP with it for magnetic cells of at most 48 atoms, where this one has 50.", "Without a U, r²SCAN+rVV10 can turn an insulating oxide or halide with moments into a metal.", "r²SCAN+rVV10 can give a metal moments that are too large, or that the real one lacks, and can choose the wrong order."], "caution": "Some of these results are doubtful; see the notes after them.", "values": {"magnetic_order_without_4f_moments": "ferromagnetic", "kind_of_order_is_decided_in_this_method": false, "net_moment_without_4f_moments_μB_per_formula_unit": 0.98, "magnetisation_without_4f_moments_T": 0.011, "site_moments_without_4f_moments_μB": {"Pr2": 0.04}, "spin_polarisation_at_fermi_level_percent_without_4f_moments": -11, "list_of_orders": [{"order": "parallel spins", "energy_meV_per_magnetic_atom": 0}, {"order": "no moments", "energy_meV_per_magnetic_atom": 9.0}]}, "structure": {"origin_choice": 2, "cell": {"a": 17.982, "c": 12.632}, "sites": [["Cs", "16g", 0.1558, 0.4058, 0.875], ["Pr", "8e", 0, 0.25, 0.138], ["Pr", "16h", 0, 0.1094, 0.3763], ["C", "8e", 0, 0.25, 0.3201], ["I", "4a", 0, 0.75, 0.125], ["I", "16g", 0.3255, 0.5755, 0.875], ["I", "16h", 0, 0.0717, 0.1191], ["I", "16h", 0, 0.0765, 0.6343]], "relaxed_in": "r²SCAN+rVV10", "starting_structure": "a calculated one from the Materials Project"}, "ground_state": {"method": "r²SCAN+rVV10", "program": "our DFT code", "energy_above_hull_meV_per_atom": 18}, "notes_on_the_results": {"notes": ["By their coarse meshes of k-points, the list's energies can be several meV off.", "Its only moments lie outside the 4f shells of Pr. The real crystal's order would be set by the 4f moments, which are left out.", "The polarisation is averaged over about 0.1 eV, and is negative since it favours the minority spin.", "The magnetic order is undecided, since a rougher run with opposed spins, which are slight within the atomic spheres, ended near or below parallel spins and wasn't followed up. The values are for the lowest of the other states.", "No state is clearly lower than this one, of those found from eight collinear starts. The list's distances and energies, per magnetic atom, are from rougher runs with fewer k-points, on the structure relaxed from parallel spins. With the two compared states relaxed and with the full k-points, the best other state lies 9.1 meV per magnetic atom higher. Most of the moment lies outside the spheres of the atoms that count as magnetic, so these energies aren't couplings between those atoms' spins. One rougher run, whose opposed spins are slight within the atomic spheres, ended 0.9 meV per magnetic atom below parallel spins, and isn't counted among the other states. So parallel spins may lead by less or not at all. The atoms that count as magnetic here are 2/3 of the Pr.", "It isn't a half-metal: the minority spin has a gap of 0.59 eV, but the bands that touch have opposite spins.", "The ground state leaves out spin–orbit coupling, which would change its few states at the Fermi level."]}}